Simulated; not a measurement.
{"series": "On HfF₄(100), one Hf atom takes one I after another", "what_changes": "their number", "about": "These values are gathered from the members' own records, and the series may have further members that aren't given here. A pair of members is compared in the methods that have both. The methods disagree on it if two put it in opposite orders, each by more than any stated margin, and it's otherwise too close to tell if one is within that margin. Signs are counted likewise. A percentage is null where the mean size is within the margin. Agreement between methods doesn't show that they're right.", "quantities": [{"quantity": "the energy to take up the last ligand from its acid, in eV", "methods_and_checks": ["A model of a step in thermal atomic layer etching. Materials and reagents are varied systematically, so this pair needn't be a known or workable etch. Each value is the energy of its equation's right side less the left, so a large positive one is a very unfavourable step. What isn't in square brackets is a gas. Each gas is the one written molecule, though some would condense or form dimers, as those of Al and Ga do strongly. Plane-wave PAW DFT, with no zero-point terms. Learned potentials proposed the structures, r²SCAN+rVV10 converged them, and any other method is a single point on those. RPBE has no dispersion term, so can put a state that dispersion binds, as it does a large adsorbed molecule, far too high. This sort missed our check against the temperatures at which chlorosilanes and TiCl₄ begin to etch fluoride powders, which tests only an order. Over 17 cases, the energy of an atom's whole removal from one flat face in r²SCAN+rVV10 put 28 of 38 like pairs (74%) in the measured order, where the mark was 75% and chance gives 50%. Those cases rest on seven slabs, and no other ligand or sort of surface was tested. With two or more ligands on the atom, one search alone can miss a far lower form. "], "members": [{"member": "1", "note": "[surface] + HI → [Hf with 1 I] + HF.", "r²SCAN+rVV10": 0.39, "HSE06-D3(BJ)": 0.22, "rev-vdW-DF2": 0.42, "RPBE": 0.59, "ωB97M-V": 0.38}, {"member": "2", "note": "[Hf with 1 I] + HI → [Hf with 2 I] + HF.", "r²SCAN+rVV10": 0.46, "HSE06-D3(BJ)": 0.3, "rev-vdW-DF2": 0.59, "RPBE": 1.07, "ωB97M-V": 0.39}, {"member": "3", "note": "[Hf with 2 I] + HI → [Hf with 3 I] + HF. With 3 I, a form with a ligand on a neighbouring atom may lie lower. With 3 I, a ligand is mainly bonded to a neighbouring Hf atom.", "r²SCAN+rVV10": 1.0, "HSE06-D3(BJ)": 0.73, "rev-vdW-DF2": 0.99, "RPBE": 1.22, "ωB97M-V": 0.95}, {"member": "4", "note": "[Hf with 3 I] + HI → [Hf with 4 I] + HF. With 3 I, a form with a ligand on a neighbouring atom may lie lower. With 3 I, a ligand is mainly bonded to a neighbouring Hf atom. With 4 I, a form with a ligand on a neighbouring atom may lie lower. With 4 I, 1 I lies under the surface, and no way there was calculated. So that state's energy isn't that of binding on top.", "r²SCAN+rVV10": 1.26, "HSE06-D3(BJ)": 0.89, "rev-vdW-DF2": 0.92, "RPBE": 0.53, "ωB97M-V": 1.3}], "agreement": {"margin": 0.03, "all methods but RPBE": {"on_each_member's_sign": {"agree": 4, "disagree": 0}, "on_each_pair's_order": {"agree": 4, "disagree": 1, "too_close_to_tell": 1}}, "all methods": {"on_each_member's_sign": {"agree": 4, "disagree": 0}, "on_each_pair's_order": {"agree": 2, "disagree": 3, "too_close_to_tell": 1}}, "HSE06-D3(BJ) against r²SCAN+rVV10": {"on_each_member's_sign": {"agree": 4, "disagree": 0}, "on_each_pair's_order": {"agree": 6, "disagree": 0}, "mean_difference": -0.243, "mean_absolute_difference_as_percent_of_the_mean_size": 31.2, "mean_absolute_difference_in_changes_between_members_as_percent_of_their_mean_size": 23.2}, "rev-vdW-DF2 against r²SCAN+rVV10": {"on_each_member's_sign": {"agree": 4, "disagree": 0}, "on_each_pair's_order": {"agree": 5, "disagree": 1}, "mean_difference": -0.0475, "mean_absolute_difference_as_percent_of_the_mean_size": 16.4, "mean_absolute_difference_in_changes_between_members_as_percent_of_their_mean_size": 46.0}, "ωB97M-V against r²SCAN+rVV10": {"on_each_member's_sign": {"agree": 4, "disagree": 0}, "on_each_pair's_order": {"agree": 5, "disagree": 0, "too_close_to_tell": 1}, "mean_difference": -0.0225, "mean_absolute_difference_as_percent_of_the_mean_size": 5.5, "mean_absolute_difference_in_changes_between_members_as_percent_of_their_mean_size": 11.7}, "RPBE against r²SCAN+rVV10": {"on_each_member's_sign": {"agree": 4, "disagree": 0}, "on_each_pair's_order": {"agree": 3, "disagree": 3}, "mean_difference": 0.075, "mean_absolute_difference_as_percent_of_the_mean_size": 56.6, "mean_absolute_difference_in_changes_between_members_as_percent_of_their_mean_size": 128.3}}}, {"quantity": "the energy for the atom to leave with its ligands, in eV", "methods_and_checks": ["A model of a step in thermal atomic layer etching. Materials and reagents are varied systematically, so this pair needn't be a known or workable etch. Each value is the energy of its equation's right side less the left, so a large positive one is a very unfavourable step. What isn't in square brackets is a gas. Each gas is the one written molecule, though some would condense or form dimers, as those of Al and Ga do strongly. Plane-wave PAW DFT, with no zero-point terms. Learned potentials proposed the structures, r²SCAN+rVV10 converged them, and any other method is a single point on those. RPBE has no dispersion term, so can put a state that dispersion binds, as it does a large adsorbed molecule, far too high. This sort missed our check against the temperatures at which chlorosilanes and TiCl₄ begin to etch fluoride powders, which tests only an order. Over 17 cases, the energy of an atom's whole removal from one flat face in r²SCAN+rVV10 put 28 of 38 like pairs (74%) in the measured order, where the mark was 75% and chance gives 50%. Those cases rest on seven slabs, and no other ligand or sort of surface was tested. With two or more ligands on the atom, one search alone can miss a far lower form. "], "members": [{"member": "1", "note": "[Hf with 1 I] → [vacancy] + HfF₃I.", "r²SCAN+rVV10": 3.57, "HSE06-D3(BJ)": 3.23, "rev-vdW-DF2": 2.63, "RPBE": 0.56, "ωB97M-V": 3.62}, {"member": "2", "note": "[Hf with 2 I] → [vacancy] + HfF₂I₂.", "r²SCAN+rVV10": 3.43, "HSE06-D3(BJ)": 3.16, "rev-vdW-DF2": 2.41, "RPBE": -0.14, "ωB97M-V": 3.57}, {"member": "3", "note": "[Hf with 3 I] → [vacancy] + HfFI₃. With 3 I, a form with a ligand on a neighbouring atom may lie lower. With 3 I, a ligand is mainly bonded to a neighbouring Hf atom.", "r²SCAN+rVV10": 2.77, "HSE06-D3(BJ)": 2.63, "rev-vdW-DF2": 1.77, "RPBE": -0.99, "ωB97M-V": 2.98}, {"member": "4", "note": "[Hf with 4 I] → [vacancy] + HfI₄. With 4 I, a form with a ligand on a neighbouring atom may lie lower. With 4 I, 1 I lies under the surface, and no way there was calculated. So that state's energy isn't that of binding on top.", "r²SCAN+rVV10": 1.84, "HSE06-D3(BJ)": 1.91, "rev-vdW-DF2": 1.19, "RPBE": -1.13, "ωB97M-V": 2.03}], "agreement": {"margin": 0.03, "all methods but RPBE": {"on_each_member's_sign": {"agree": 4, "disagree": 0}, "on_each_pair's_order": {"agree": 6, "disagree": 0}}, "all methods": {"on_each_member's_sign": {"agree": 1, "disagree": 3}, "on_each_pair's_order": {"agree": 6, "disagree": 0}}, "HSE06-D3(BJ) against r²SCAN+rVV10": {"on_each_member's_sign": {"agree": 4, "disagree": 0}, "on_each_pair's_order": {"agree": 6, "disagree": 0}, "mean_difference": -0.17, "mean_absolute_difference_as_percent_of_the_mean_size": 7.1, "mean_absolute_difference_in_changes_between_members_as_percent_of_their_mean_size": 23.2}, "rev-vdW-DF2 against r²SCAN+rVV10": {"on_each_member's_sign": {"agree": 4, "disagree": 0}, "on_each_pair's_order": {"agree": 6, "disagree": 0}, "mean_difference": -0.903, "mean_absolute_difference_as_percent_of_the_mean_size": 31.1, "mean_absolute_difference_in_changes_between_members_as_percent_of_their_mean_size": 20.0}, "ωB97M-V against r²SCAN+rVV10": {"on_each_member's_sign": {"agree": 4, "disagree": 0}, "on_each_pair's_order": {"agree": 6, "disagree": 0}, "mean_difference": 0.147, "mean_absolute_difference_as_percent_of_the_mean_size": 5.1, "mean_absolute_difference_in_changes_between_members_as_percent_of_their_mean_size": 9.1}, "RPBE against r²SCAN+rVV10": {"on_each_member's_sign": {"agree": 1, "disagree": 3}, "on_each_pair's_order": {"agree": 6, "disagree": 0}, "mean_difference": -3.33, "mean_absolute_difference_as_percent_of_the_mean_size": 114.6, "mean_absolute_difference_in_changes_between_members_as_percent_of_their_mean_size": 50.1}}}, {"quantity": "the energy of the whole removal from this site, in eV", "methods_and_checks": ["A model of a step in thermal atomic layer etching. Materials and reagents are varied systematically, so this pair needn't be a known or workable etch. Each value is the energy of its equation's right side less the left, so a large positive one is a very unfavourable step. What isn't in square brackets is a gas. Each gas is the one written molecule, though some would condense or form dimers, as those of Al and Ga do strongly. Plane-wave PAW DFT, with no zero-point terms. Learned potentials proposed the structures, r²SCAN+rVV10 converged them, and any other method is a single point on those. RPBE has no dispersion term, so can put a state that dispersion binds, as it does a large adsorbed molecule, far too high. This sort missed our check against the temperatures at which chlorosilanes and TiCl₄ begin to etch fluoride powders, which tests only an order. Over 17 cases, the energy of an atom's whole removal from one flat face in r²SCAN+rVV10 put 28 of 38 like pairs (74%) in the measured order, where the mark was 75% and chance gives 50%. Those cases rest on seven slabs, and no other ligand or sort of surface was tested. With two or more ligands on the atom, one search alone can miss a far lower form. "], "members": [{"member": "1", "note": "[surface] + HI → [vacancy] + HfF₃I + HF.", "r²SCAN+rVV10": 3.96, "HSE06-D3(BJ)": 3.45, "rev-vdW-DF2": 3.05, "RPBE": 1.15, "ωB97M-V": 4.0}, {"member": "2", "note": "[surface] + 2 HI → [vacancy] + HfF₂I₂ + 2 HF.", "r²SCAN+rVV10": 4.29, "HSE06-D3(BJ)": 3.67, "rev-vdW-DF2": 3.42, "RPBE": 1.52, "ωB97M-V": 4.35}, {"member": "3", "note": "[surface] + 3 HI → [vacancy] + HfFI₃ + 3 HF.", "r²SCAN+rVV10": 4.62, "HSE06-D3(BJ)": 3.88, "rev-vdW-DF2": 3.78, "RPBE": 1.9, "ωB97M-V": 4.7}, {"member": "4", "note": "[surface] + 4 HI → [vacancy] + HfI₄ + 4 HF.", "r²SCAN+rVV10": 4.95, "HSE06-D3(BJ)": 4.05, "rev-vdW-DF2": 4.12, "RPBE": 2.28, "ωB97M-V": 5.05}], "agreement": {"margin": 0.03, "all methods but RPBE": {"on_each_member's_sign": {"agree": 4, "disagree": 0}, "on_each_pair's_order": {"agree": 6, "disagree": 0}}, "all methods": {"on_each_member's_sign": {"agree": 4, "disagree": 0}, "on_each_pair's_order": {"agree": 6, "disagree": 0}}, "HSE06-D3(BJ) against r²SCAN+rVV10": {"on_each_member's_sign": {"agree": 4, "disagree": 0}, "on_each_pair's_order": {"agree": 6, "disagree": 0}, "mean_difference": -0.693, "mean_absolute_difference_as_percent_of_the_mean_size": 15.5, "mean_absolute_difference_in_changes_between_members_as_percent_of_their_mean_size": 39.1}, "rev-vdW-DF2 against r²SCAN+rVV10": {"on_each_member's_sign": {"agree": 4, "disagree": 0}, "on_each_pair's_order": {"agree": 6, "disagree": 0}, "mean_difference": -0.863, "mean_absolute_difference_as_percent_of_the_mean_size": 19.4, "mean_absolute_difference_in_changes_between_members_as_percent_of_their_mean_size": 8.2}, "ωB97M-V against r²SCAN+rVV10": {"on_each_member's_sign": {"agree": 4, "disagree": 0}, "on_each_pair's_order": {"agree": 6, "disagree": 0}, "mean_difference": 0.07, "mean_absolute_difference_as_percent_of_the_mean_size": 1.6, "mean_absolute_difference_in_changes_between_members_as_percent_of_their_mean_size": 6.1}, "RPBE against r²SCAN+rVV10": {"on_each_member's_sign": {"agree": 4, "disagree": 0}, "on_each_pair's_order": {"agree": 6, "disagree": 0}, "mean_difference": -2.74, "mean_absolute_difference_as_percent_of_the_mean_size": 61.6, "mean_absolute_difference_in_changes_between_members_as_percent_of_their_mean_size": 14.2}}}, {"quantity": "the energy of the whole removal from the bulk crystal, in eV", "methods_and_checks": ["A model of a step in thermal atomic layer etching. Materials and reagents are varied systematically, so this pair needn't be a known or workable etch. Each value is the energy of its equation's right side less the left, so a large positive one is a very unfavourable step. What isn't in square brackets is a gas. Each gas is the one written molecule, though some would condense or form dimers, as those of Al and Ga do strongly. Plane-wave PAW DFT, with no zero-point terms. Learned potentials proposed the structures, r²SCAN+rVV10 converged them, and any other method is a single point on those. RPBE has no dispersion term, so can put a state that dispersion binds, as it does a large adsorbed molecule, far too high. This sort missed our check against the temperatures at which chlorosilanes and TiCl₄ begin to etch fluoride powders, which tests only an order. Over 17 cases, the energy of an atom's whole removal from one flat face in r²SCAN+rVV10 put 28 of 38 like pairs (74%) in the measured order, where the mark was 75% and chance gives 50%. Those cases rest on seven slabs, and no other ligand or sort of surface was tested. With two or more ligands on the atom, one search alone can miss a far lower form. "], "members": [{"member": "1", "note": "[Hf's share of the crystal] + HI → HfF₃I + HF.", "r²SCAN+rVV10": 3.04, "HSE06-D3(BJ)": 2.6, "rev-vdW-DF2": 2.34, "RPBE": 0.83, "ωB97M-V": 3.09}, {"member": "2", "note": "[Hf's share of the crystal] + 2 HI → HfF₂I₂ + 2 HF.", "r²SCAN+rVV10": 3.37, "HSE06-D3(BJ)": 2.83, "rev-vdW-DF2": 2.7, "RPBE": 1.2, "ωB97M-V": 3.43}, {"member": "3", "note": "[Hf's share of the crystal] + 3 HI → HfFI₃ + 3 HF.", "r²SCAN+rVV10": 3.7, "HSE06-D3(BJ)": 3.03, "rev-vdW-DF2": 3.06, "RPBE": 1.58, "ωB97M-V": 3.78}, {"member": "4", "note": "[Hf's share of the crystal] + 4 HI → HfI₄ + 4 HF.", "r²SCAN+rVV10": 4.03, "HSE06-D3(BJ)": 3.21, "rev-vdW-DF2": 3.41, "RPBE": 1.96, "ωB97M-V": 4.13}], "agreement": {"margin": 0.03, "all methods but RPBE": {"on_each_member's_sign": {"agree": 4, "disagree": 0}, "on_each_pair's_order": {"agree": 6, "disagree": 0}}, "all methods": {"on_each_member's_sign": {"agree": 4, "disagree": 0}, "on_each_pair's_order": {"agree": 6, "disagree": 0}}, "HSE06-D3(BJ) against r²SCAN+rVV10": {"on_each_member's_sign": {"agree": 4, "disagree": 0}, "on_each_pair's_order": {"agree": 6, "disagree": 0}, "mean_difference": -0.618, "mean_absolute_difference_as_percent_of_the_mean_size": 17.5, "mean_absolute_difference_in_changes_between_members_as_percent_of_their_mean_size": 38.5}, "rev-vdW-DF2 against r²SCAN+rVV10": {"on_each_member's_sign": {"agree": 4, "disagree": 0}, "on_each_pair's_order": {"agree": 6, "disagree": 0}, "mean_difference": -0.658, "mean_absolute_difference_as_percent_of_the_mean_size": 18.6, "mean_absolute_difference_in_changes_between_members_as_percent_of_their_mean_size": 8.2}, "ωB97M-V against r²SCAN+rVV10": {"on_each_member's_sign": {"agree": 4, "disagree": 0}, "on_each_pair's_order": {"agree": 6, "disagree": 0}, "mean_difference": 0.0725, "mean_absolute_difference_as_percent_of_the_mean_size": 2.1, "mean_absolute_difference_in_changes_between_members_as_percent_of_their_mean_size": 5.2}, "RPBE against r²SCAN+rVV10": {"on_each_member's_sign": {"agree": 4, "disagree": 0}, "on_each_pair's_order": {"agree": 6, "disagree": 0}, "mean_difference": -2.14, "mean_absolute_difference_as_percent_of_the_mean_size": 60.6, "mean_absolute_difference_in_changes_between_members_as_percent_of_their_mean_size": 14.2}}}, {"quantity": "the energy to take up the last ligand from another reagent, in eV", "methods_and_checks": ["A model of a step in thermal atomic layer etching. Materials and reagents are varied systematically, so this pair needn't be a known or workable etch. Each value is the energy of its equation's right side less the left, so a large positive one is a very unfavourable step. What isn't in square brackets is a gas. Each gas is the one written molecule, though some would condense or form dimers, as those of Al and Ga do strongly. Plane-wave PAW DFT, with no zero-point terms. Learned potentials proposed the structures, r²SCAN+rVV10 converged them, and any other method is a single point on those. RPBE has no dispersion term, so can put a state that dispersion binds, as it does a large adsorbed molecule, far too high. This sort missed our check against the temperatures at which chlorosilanes and TiCl₄ begin to etch fluoride powders, which tests only an order. Over 17 cases, the energy of an atom's whole removal from one flat face in r²SCAN+rVV10 put 28 of 38 like pairs (74%) in the measured order, where the mark was 75% and chance gives 50%. Those cases rest on seven slabs, and no other ligand or sort of surface was tested. With two or more ligands on the atom, one search alone can miss a far lower form. "], "members": [{"member": "1", "note": "[surface] + SiI₄ → [Hf with 1 I] + SiFI₃.", "r²SCAN+rVV10": -0.18, "HSE06-D3(BJ)": -0.15, "rev-vdW-DF2": -0.08, "RPBE": 0.11, "ωB97M-V": -0.19}, {"member": "2", "note": "[Hf with 1 I] + SiI₄ → [Hf with 2 I] + SiFI₃.", "r²SCAN+rVV10": -0.11, "HSE06-D3(BJ)": -0.08, "rev-vdW-DF2": 0.09, "RPBE": 0.59, "ωB97M-V": -0.18}, {"member": "3", "note": "[Hf with 2 I] + SiI₄ → [Hf with 3 I] + SiFI₃. With 3 I, a form with a ligand on a neighbouring atom may lie lower. With 3 I, a ligand is mainly bonded to a neighbouring Hf atom.", "r²SCAN+rVV10": 0.43, "HSE06-D3(BJ)": 0.36, "rev-vdW-DF2": 0.49, "RPBE": 0.74, "ωB97M-V": 0.37}, {"member": "4", "note": "[Hf with 3 I] + SiI₄ → [Hf with 4 I] + SiFI₃. With 3 I, a form with a ligand on a neighbouring atom may lie lower. With 3 I, a ligand is mainly bonded to a neighbouring Hf atom. With 4 I, a form with a ligand on a neighbouring atom may lie lower. With 4 I, 1 I lies under the surface, and no way there was calculated. So that state's energy isn't that of binding on top.", "r²SCAN+rVV10": 0.69, "HSE06-D3(BJ)": 0.52, "rev-vdW-DF2": 0.42, "RPBE": 0.04, "ωB97M-V": 0.73}], "agreement": {"margin": 0.03, "all methods but RPBE": {"on_each_member's_sign": {"agree": 3, "disagree": 1}, "on_each_pair's_order": {"agree": 4, "disagree": 1, "too_close_to_tell": 1}}, "all methods": {"on_each_member's_sign": {"agree": 2, "disagree": 2}, "on_each_pair's_order": {"agree": 2, "disagree": 3, "too_close_to_tell": 1}}, "HSE06-D3(BJ) against r²SCAN+rVV10": {"on_each_member's_sign": {"agree": 4, "disagree": 0}, "on_each_pair's_order": {"agree": 6, "disagree": 0}, "mean_difference": -0.045, "mean_absolute_difference_as_percent_of_the_mean_size": 21.3, "mean_absolute_difference_in_changes_between_members_as_percent_of_their_mean_size": 22.2}, "rev-vdW-DF2 against r²SCAN+rVV10": {"on_each_member's_sign": {"agree": 3, "disagree": 1}, "on_each_pair's_order": {"agree": 5, "disagree": 1}, "mean_difference": 0.0225, "mean_absolute_difference_as_percent_of_the_mean_size": 44.7, "mean_absolute_difference_in_changes_between_members_as_percent_of_their_mean_size": 46.0}, "ωB97M-V against r²SCAN+rVV10": {"on_each_member's_sign": {"agree": 4, "disagree": 0}, "on_each_pair's_order": {"agree": 5, "disagree": 0, "too_close_to_tell": 1}, "mean_difference": -0.025, "mean_absolute_difference_as_percent_of_the_mean_size": 12.8, "mean_absolute_difference_in_changes_between_members_as_percent_of_their_mean_size": 12.1}, "RPBE against r²SCAN+rVV10": {"on_each_member's_sign": {"agree": 2, "disagree": 2}, "on_each_pair's_order": {"agree": 3, "disagree": 3}, "mean_difference": 0.163, "mean_absolute_difference_as_percent_of_the_mean_size": 138.3, "mean_absolute_difference_in_changes_between_members_as_percent_of_their_mean_size": 129.2}}}, {"quantity": "the energy of the whole removal from this site by that reagent, in eV", "methods_and_checks": ["A model of a step in thermal atomic layer etching. Materials and reagents are varied systematically, so this pair needn't be a known or workable etch. Each value is the energy of its equation's right side less the left, so a large positive one is a very unfavourable step. What isn't in square brackets is a gas. Each gas is the one written molecule, though some would condense or form dimers, as those of Al and Ga do strongly. Plane-wave PAW DFT, with no zero-point terms. Learned potentials proposed the structures, r²SCAN+rVV10 converged them, and any other method is a single point on those. RPBE has no dispersion term, so can put a state that dispersion binds, as it does a large adsorbed molecule, far too high. This sort missed our check against the temperatures at which chlorosilanes and TiCl₄ begin to etch fluoride powders, which tests only an order. Over 17 cases, the energy of an atom's whole removal from one flat face in r²SCAN+rVV10 put 28 of 38 like pairs (74%) in the measured order, where the mark was 75% and chance gives 50%. Those cases rest on seven slabs, and no other ligand or sort of surface was tested. With two or more ligands on the atom, one search alone can miss a far lower form. "], "members": [{"member": "1", "note": "[surface] + SiI₄ → [vacancy] + HfF₃I + SiFI₃.", "r²SCAN+rVV10": 3.39, "HSE06-D3(BJ)": 3.08, "rev-vdW-DF2": 2.55, "RPBE": 0.67, "ωB97M-V": 3.43}, {"member": "2", "note": "[surface] + 2 SiI₄ → [vacancy] + HfF₂I₂ + 2 SiFI₃.", "r²SCAN+rVV10": 3.14, "HSE06-D3(BJ)": 2.93, "rev-vdW-DF2": 2.42, "RPBE": 0.56, "ωB97M-V": 3.2}, {"member": "3", "note": "[surface] + 3 SiI₄ → [vacancy] + HfFI₃ + 3 SiFI₃.", "r²SCAN+rVV10": 2.91, "HSE06-D3(BJ)": 2.76, "rev-vdW-DF2": 2.28, "RPBE": 0.45, "ωB97M-V": 2.97}, {"member": "4", "note": "[surface] + 4 SiI₄ → [vacancy] + HfI₄ + 4 SiFI₃.", "r²SCAN+rVV10": 2.67, "HSE06-D3(BJ)": 2.56, "rev-vdW-DF2": 2.12, "RPBE": 0.35, "ωB97M-V": 2.75}], "agreement": {"margin": 0.03, "all methods but RPBE": {"on_each_member's_sign": {"agree": 4, "disagree": 0}, "on_each_pair's_order": {"agree": 6, "disagree": 0}}, "all methods": {"on_each_member's_sign": {"agree": 4, "disagree": 0}, "on_each_pair's_order": {"agree": 6, "disagree": 0}}, "HSE06-D3(BJ) against r²SCAN+rVV10": {"on_each_member's_sign": {"agree": 4, "disagree": 0}, "on_each_pair's_order": {"agree": 6, "disagree": 0}, "mean_difference": -0.195, "mean_absolute_difference_as_percent_of_the_mean_size": 6.4, "mean_absolute_difference_in_changes_between_members_as_percent_of_their_mean_size": 27.6}, "rev-vdW-DF2 against r²SCAN+rVV10": {"on_each_member's_sign": {"agree": 4, "disagree": 0}, "on_each_pair's_order": {"agree": 6, "disagree": 0}, "mean_difference": -0.685, "mean_absolute_difference_as_percent_of_the_mean_size": 22.6, "mean_absolute_difference_in_changes_between_members_as_percent_of_their_mean_size": 40.2}, "ωB97M-V against r²SCAN+rVV10": {"on_each_member's_sign": {"agree": 4, "disagree": 0}, "on_each_pair's_order": {"agree": 6, "disagree": 0}, "mean_difference": 0.06, "mean_absolute_difference_as_percent_of_the_mean_size": 2.0, "mean_absolute_difference_in_changes_between_members_as_percent_of_their_mean_size": 5.0}, "RPBE against r²SCAN+rVV10": {"on_each_member's_sign": {"agree": 4, "disagree": 0}, "on_each_pair's_order": {"agree": 6, "disagree": 0}, "mean_difference": -2.52, "mean_absolute_difference_as_percent_of_the_mean_size": 83.2, "mean_absolute_difference_in_changes_between_members_as_percent_of_their_mean_size": 55.2}}}]}